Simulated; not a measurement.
{"formula": "BiCrGeO5", "space_group": "P-1", "property": "effective masses", "method": {"name": "r²SCAN+U without spin–orbit coupling or phonons, as the bare bands' conductivity masses, averaged over each edge's carriers at 300 K", "program": "The DFT code and BoltzTraP2 26.3.1"}, "notes": ["A carrier's mass is the harmonic mean over directions.", "The distance to the next band is the least at one k-point, among the states within 0.1 eV of the edge.", "Spin–orbit coupling on its heavy atoms can change the masses markedly.", "The moments are held in their order, which a real crystal may have lost at 300 K. Another order, even of nearly the same energy, can halve or double a heavy mass.", "These masses can depend strongly on the U, and with the same U two codes differed by a quarter in one of our tests. Real carriers in such a crystal may hop as small polarons, which are left out.", "The remaining notes are on the crystal's structure and ground state.", "In our tests on oxides, the gap in r²SCAN with a U missed measured ones by 0.5 eV on average, and was about as often too wide as too narrow.", "With spin–orbit coupling a gap in r²SCAN+U is usually too narrow, so it needn't be nearer the real one than the gap without.", "r²SCAN+U can choose the wrong magnetic order, or give one to a crystal that really has none."], "caution": "Some of these results are doubtful; see the notes after them.", "values": {"electron_mass_mₑ": 0.75, "electron_masses_by_direction_mₑ": {"at 12° from [10−1]": 0.58, "at 21° from the normal to the bc plane": 0.68, "at 10° from b": 1.3}, "electron_density_of_states_mass_mₑ": 0.76, "effective_density_of_conduction_states_at_300_K_per_cm3": 1.7e+19, "distance_to_the_next_conduction_band_of_its_spin_eV": 0.38, "hole_mass_mₑ": 9.5, "hole_masses_by_direction_mₑ": {"at 10° from [10−1]": 4.8, "at 20° from [1−11]": 12, "at 21° from the normal to the ac plane": 37}, "hole_density_of_states_mass_mₑ": 9.0, "effective_density_of_valence_states_at_300_K_per_cm3": 6.8e+20, "distance_to_the_next_valence_band_of_its_spin_eV": 0.04}, "structure": {"cell": {"a": 5.44, "b": 5.747, "c": 7.147, "alpha": 108.28, "beta": 99.91, "gamma": 106.9}, "sites": [["Bi", "2i", 0.3249, 0.6924, 0.2238], ["Cr", "1a", 0, 0, 0], ["Cr", "1b", 0, 0, 0.5], ["Ge", "2i", 0.3132, 0.6661, 0.7212], ["O", "2i", 0.0445, 0.8888, 0.2288], ["O", "2i", 0.0555, 0.6666, 0.8439], ["O", "2i", 0.2803, 0.3498, 0.5671], ["O", "2i", 0.2982, 0.8575, 0.5674], ["O", "2i", 0.3928, 0.2127, 0.0775]], "relaxed_in": "r²SCAN+U (U = 1 eV on Cr)", "starting_structure": "a calculated one from the Alexandria database"}, "ground_state": {"method": "r²SCAN+U", "program": "dft", "energy_above_hull_meV_per_atom": 33, "magnetic_order": "antiferromagnetic"}, "notes_on_the_results": {"notes": ["The magnetic cell is twice as large as the crystal's primitive cell. That folds the bands, so the next band can be the same one, brought from another wavevector.", "The remaining notes are on the crystal's structure and ground state.", "The crystal's relaxation began in space group C2/c with 16 atoms in the primitive cell, and didn't keep that symmetry.", "The ground state's band edges weren't searched for again with spin–orbit coupling, so its gap with that may be too wide."], "on_the_method": {"known_error": "We have no test on magnets or on bands as narrow as its holes', whose masses depend strongly on the functional and the U, and whose real carriers often hop as small polarons."}}, "run_times": {"this_property": ["r²SCAN+U single point with band energies, 6 runs (32 atoms, 120 k-points, spin-polarised): from 30 s (bands at 1 k-point) to 3.0 min (bands at 320 k-points) on 16 vCPUs (AMD EPYC), summing to 11 min.", "BoltzTraP2, band interpolation and Boltzmann transport (32 atoms, 14 bands, 580 irreducible k-points): 8 s on 4 vCPUs (Intel Xeon).", "Together these used 2.9 vCPU-hours."]}}